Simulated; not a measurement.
{"material": "amorphous Si₉₂Zr₈ oxynitride with 84% N", "nominal_atomic_percent": {"N": 49.12, "O": 9.36, "Si": 38.2, "Zr": 3.32}, "how_its_cells_were_made": "The learned potential PET-MAD-S 1.6 cooled 6 melts of about 100 atoms (starting temperature 3500 to 4300 K) at 78 to 94 K/ps, with its pressure corrected to DFT's, to 45% of their starting temperature, and then to 300 K in a few ps. VASP, in r²SCAN+rVV10 without spin, then relaxed each glass's atoms and volume at 0 K. Springs kept the hot anions from pairing. So fast a quench leaves more disorder than a real glass has, and the composition may really crystallise or unmix.", "cell": "Number 3 of 6. One cell's values scatter about the glass's.", "atoms_in_the_cell": {"N": 50, "O": 9, "Si": 39, "Zr": 3}, "structure": {"method": "A learned potential's quench, last relaxed in r²SCAN+rVV10 by our DFT code.", "cubic_cell_side_angstrom": 10.522, "positions_angstrom": {"N": [[6.34, 9.07, 8.63], [7.86, 3.71, 3.57], [8.69, 8.8, 3.14], [0.41, 7.71, 0.1], [6.03, 9.71, 3.06], [1.84, 1.73, 9.12], [0.18, 4.85, 10.18], [4.28, 4.13, 1.67], [4.82, 2.11, 3.42], [1.58, 3.24, 2.08], [8.21, 1.08, 2.24], [0.44, 0.93, 0.73], [0.56, 0.83, 6.14], [9.49, 3.24, 1.37], [3.61, 9.03, 7.61], [4.49, 7.44, 5.31], [5.43, 5.74, 10.13], [4.6, 1.0, 8.66], [7.44, 9.88, 0.69], [2.37, 9.79, 10.15], [3.07, 5.07, 3.99], [8.4, 10.47, 7.0], [5.93, 2.04, 0.72], [4.02, 3.35, 9.03], [1.61, 0.64, 3.26], [4.99, 8.89, 0.53], [0.27, 9.94, 8.45], [2.12, 2.59, 4.96], [7.67, 7.39, 0.12], [1.9, 7.25, 6.57], [4.06, 0.29, 4.81], [4.91, 6.75, 2.48], [10.09, 3.36, 7.71], [3.43, 9.34, 2.4], [2.08, 4.42, 6.79], [7.09, 1.2, 4.73], [0.22, 4.67, 4.94], [8.6, 6.34, 4.44], [2.18, 6.37, 9.11], [7.06, 5.04, 1.32], [7.26, 8.22, 5.78], [8.11, 4.41, 6.22], [0.54, 7.24, 3.73], [2.22, 9.05, 4.98], [5.98, 5.59, 4.82], [10.0, 8.7, 5.8], [8.06, 4.93, 9.08], [3.36, 1.36, 0.94], [9.74, 5.46, 2.21], [1.79, 5.59, 1.4]], "O": [[10.05, 5.8, 7.56], [5.83, 4.16, 7.87], [5.95, 10.33, 6.65], [8.46, 1.49, 10.18], [6.73, 2.08, 7.48], [4.45, 2.55, 6.29], [9.83, 1.94, 4.13], [6.58, 6.42, 7.36], [4.07, 5.84, 7.63]], "Si": [[0.8, 1.44, 4.58], [9.85, 4.56, 6.45], [3.79, 2.01, 4.89], [7.19, 5.81, 10.28], [5.14, 2.52, 7.82], [6.61, 8.7, 10.3], [4.49, 6.14, 4.11], [8.26, 2.04, 3.73], [3.25, 8.32, 6.13], [7.25, 4.95, 7.58], [1.06, 0.34, 9.7], [2.42, 5.89, 7.52], [4.91, 9.98, 8.03], [3.45, 1.87, 9.64], [0.93, 7.97, 5.18], [0.37, 4.33, 1.3], [8.38, 4.33, 2.06], [7.19, 1.0, 6.42], [9.76, 4.68, 8.82], [9.45, 1.65, 0.95], [7.18, 1.06, 0.58], [1.71, 1.56, 1.78], [1.23, 6.21, 10.47], [3.57, 9.92, 0.77], [7.23, 9.22, 7.16], [4.94, 8.52, 2.24], [10.15, 5.88, 3.85], [7.56, 4.97, 4.7], [4.72, 2.45, 1.75], [2.73, 4.56, 2.29], [6.05, 6.96, 5.89], [5.35, 5.42, 1.34], [2.81, 10.06, 3.81], [5.56, 0.57, 3.97], [8.68, 8.07, 4.75], [4.64, 4.93, 8.85], [1.95, 4.34, 5.12], [7.65, 9.87, 2.41], [10.11, 10.14, 6.86]], "Zr": [[1.72, 8.39, 8.78], [1.34, 2.48, 7.31], [9.52, 7.57, 1.47]]}}, "density": {"method": "The volume that VASP's r²SCAN+rVV10 gave after the learned potential's quench.", "known_error": "It was 4% from the measured density (root mean square) in 45 oxide glasses and dense films.", "g_per_cm3": 3.16}, "thermal_conductivity": {"method": "Calculated by the harmonic theory of Allen and Feldman, in r²SCAN+rVV10 without spin, by our plane-wave PAW DFT code. That relaxed the cell's atoms again at its volume, to 0.003 eV/Å, and found its force constants by perturbation theory, at 500 eV and Γ. They were interpolated to 4×4×4 wavevectors, with the long-ranged forces of the Born charges. A mode's diffusivity sums its couplings to the others by the heat flux, and we gave that sum's delta function a Gaussian's standard deviation of 1.8 meV, which is four spacings of the lower half of the modes. The modes have Bose–Einstein statistics, and the structure is frozen at every temperature. Anharmonicity, the long free paths of sound waves, any electrons' heat and a film's interfaces are left out.", "known_error": "It usually reads low, and it failed its check on films. For about 55 bulk oxide glasses at room temperature, it gave a median 0.8 of the measured value, and 0.65 to 1.1 for eight in ten. About a quarter of those were measured as diffusivities, which we multiplied by our own heat capacities. For 19 oxide and nitride films the median was 0.8 too, but that range was 0.5 to 1.6, and it predicted the changes between one laboratory's films no better than assuming none. In–Zn and In–Ga–Zn oxides read 0.45 to 0.75, and no oxide of Hf or Zr could be checked. Other temperatures are nearly unchecked, and the cold values can be much lower still, as Si₃N₄'s was at 100 K.", "cautions": ["Some of these results are doubtful; see the notes after them."], "at_300_k_w_per_m_k": 1.22, "along_x_y_and_z_at_300_k_w_per_m_k": [1.34, 1.09, 1.24], "by_temperature_w_per_m_k": {"100 K": 0.439, "150 K": 0.713, "200 K": 0.93, "250 K": 1.1, "300 K": 1.22, "400 K": 1.4, "500 K": 1.5, "600 K": 1.57}, "notes_on_the_results": {"cautions": ["In this cell, halving or doubling the Gaussian changes the value at 100 K by 13%."]}}, "dielectric_response": {"method": "Perturbation theory in r²SCAN+rVV10 by our DFT code, on a shifted 2×2×2 mesh, with the ions' part from the harmonic modes at Γ. One soft mode can dominate that part in a cell.", "known_error": "These weren't themselves checked against measurements. In 356 oxide cells both constants were a median 2% above those of a method in VASP, whose static constant erred by about 25% against measured oxides. That one was 1.6 to 1.8 times too high for five of nine films with much La or Zr, and only 0.4 to 0.6 of the four highest measured constants, those of Nb₂O₅, SrTa₂O₆, LaLuO₃ and a bismuth borate.", "electronic_dielectric_constant": 4.05, "static_dielectric_constant": 9.12, "mean_born_charges_e": {"N": -2.47, "O": -2.0, "Si": 3.29, "Zr": 4.48}}, "run_times": ["r²SCAN+rVV10 relaxation, perturbation theory with a field and Allen–Feldman sums in our DFT code (101 atoms): 365 s on 16 vCPUs (AMD EPYC)."]}